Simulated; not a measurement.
{"series": "On surfaces of AlF₃, Si(CH₃)₄ hands one CH₃ to a metal atom, and leaves with one of the surface's halogen atoms", "what_changes": "the face or the site", "about": "These values are gathered from the members' own records, and the series may have further members that aren't given here. A pair of members is compared in the methods that have both. The methods disagree on it if two put it in opposite orders, each by more than any stated margin, and it's otherwise too close to tell if one is within that margin. Signs are counted likewise. A percentage is null where the mean size is within the margin. Agreement between methods doesn't show that they're right.", "quantities": [{"quantity": "the barrier from the lowest earlier minimum on the surface to the saddle, in eV", "methods_and_checks": ["A model of a step in thermal atomic layer etching. Materials and reagents are varied systematically, so this pair needn't be a known or workable etch. A star marks what is bound to the surface. Each gas is the one written molecule, though some would condense or form dimers, as those of Al and Ga do strongly. Plane-wave PAW DFT on slabs in the DFT code, with no zero-point terms. A learned potential proposed the structures, r²SCAN+rVV10 converged them, and any other method is a single point on those. This sort missed our check against the temperatures at which chlorosilanes begin to exchange Cl for F on fluoride powders, which tests only an order. Over 14 cases, the path's highest point over the free reagent in r²SCAN+rVV10 put 16 of 22 like pairs (73%) in the measured order, where the mark was 75% and chance gives 50%. No other reagent or sort of surface was tested. Si(CH₃)₄, which doesn't react, lay above SiCl₄ on 5 of the 5 fluorides that have both values, where the mark was 5 of 6. No single step's measured barrier was found. RPBE has no dispersion term, so can put a state that dispersion binds, as it does a large adsorbed molecule, far too high. The methods' agreement is therefore also counted without it. A search with twice the effort and another seed led DFT to a highest saddle or a product over 0.1 eV lower in 8 of 28 repeated cases (by up to 1.19 eV), and to another sort of outcome in 3. On bare oxides alone, it found a lower one in 4 of 7. "], "members": [{"member": "amorphous AlF₃", "note": "F* + Si(CH₃)₄ → CH₃* + SiF(CH₃)₃. Si goes to a terminal F of the same Al atom. Its own record lists a doubt.", "r²SCAN+rVV10": 1.95, "HSE06-D3(BJ)": 2.04, "rev-vdW-DF2": 1.86, "RPBE": 2.07, "ωB97M-V": 1.92}, {"member": "α-AlF₃(01-12) at its fivefold site", "note": "F* + Si(CH₃)₄ → CH₃* + SiF(CH₃)₃. Si goes to a terminal F that isn't bonded to that Al atom. In r²SCAN+rVV10 this path's own products lie 0.9 eV above the saddle.", "r²SCAN+rVV10": 1.27, "HSE06-D3(BJ)": 1.32, "rev-vdW-DF2": 1.18, "RPBE": 1.32, "ωB97M-V": 1.2}, {"member": "α-AlF₃(01-12) at its sixfold site", "note": "F* + Si(CH₃)₄ → CH₃* + SiF(CH₃)₃. Si goes to a bridging F of the same Al atom. In r²SCAN+rVV10 this path's own products lie 0.2 eV above the saddle. DFT also followed a path whose top lies 1.29 eV lower. In r²SCAN+rVV10 another proposed path, which wasn't followed, has a saddle 0.4 eV lower. Its path ends far above the lowest product."}, {"member": "α-AlF₃(01-12) with one added AlF₃ unit", "note": "F* + Si(CH₃)₄ → CH₃* + SiF(CH₃)₃. Si goes to a bridging F of the same Al atom. No path was converged up to one of its minima, so a higher saddle may lie there. Its own record lists a doubt. It counts from the gas bound at another site.", "r²SCAN+rVV10": 1.57, "HSE06-D3(BJ)": 1.55, "rev-vdW-DF2": 1.32, "RPBE": 1.3, "ωB97M-V": 1.47}, {"member": "α-AlF₃(11-20)", "note": "F* + Si(CH₃)₄ → CH₃* + SiF(CH₃)₃. Si goes to a terminal F of the same Al atom.", "r²SCAN+rVV10": 1.09, "HSE06-D3(BJ)": 1.17, "rev-vdW-DF2": 1.07, "RPBE": 1.47, "ωB97M-V": 1.07}], "agreement": {"margin": 0.03, "all methods but RPBE": {"on_each_member's_sign": {"agree": 4, "disagree": 0}, "on_each_pair's_order": {"agree": 6, "disagree": 0}}, "all methods": {"on_each_member's_sign": {"agree": 4, "disagree": 0}, "on_each_pair's_order": {"agree": 3, "disagree": 2, "too_close_to_tell": 1}}, "HSE06-D3(BJ) against r²SCAN+rVV10": {"on_each_member's_sign": {"agree": 4, "disagree": 0}, "on_each_pair's_order": {"agree": 6, "disagree": 0}, "mean_difference": 0.05, "mean_absolute_difference_as_percent_of_the_mean_size": 4.1, "mean_absolute_difference_in_changes_between_members_as_percent_of_their_mean_size": 12.5}, "rev-vdW-DF2 against r²SCAN+rVV10": {"on_each_member's_sign": {"agree": 4, "disagree": 0}, "on_each_pair's_order": {"agree": 6, "disagree": 0}, "mean_difference": -0.112, "mean_absolute_difference_as_percent_of_the_mean_size": 7.7, "mean_absolute_difference_in_changes_between_members_as_percent_of_their_mean_size": 24.0}, "ωB97M-V against r²SCAN+rVV10": {"on_each_member's_sign": {"agree": 4, "disagree": 0}, "on_each_pair's_order": {"agree": 6, "disagree": 0}, "mean_difference": -0.055, "mean_absolute_difference_as_percent_of_the_mean_size": 3.7, "mean_absolute_difference_in_changes_between_members_as_percent_of_their_mean_size": 9.7}, "RPBE against r²SCAN+rVV10": {"on_each_member's_sign": {"agree": 4, "disagree": 0}, "on_each_pair's_order": {"agree": 3, "disagree": 2, "too_close_to_tell": 1}, "mean_difference": 0.07, "mean_absolute_difference_as_percent_of_the_mean_size": 13.9, "mean_absolute_difference_in_changes_between_members_as_percent_of_their_mean_size": 70.1}}}, {"quantity": "the largest rise on the whole way from the reactants to the products, any desorption included, in eV", "methods_and_checks": ["A model of a step in thermal atomic layer etching. Materials and reagents are varied systematically, so this pair needn't be a known or workable etch. A star marks what is bound to the surface. Each gas is the one written molecule, though some would condense or form dimers, as those of Al and Ga do strongly. Plane-wave PAW DFT on slabs in the DFT code, with no zero-point terms. A learned potential proposed the structures, r²SCAN+rVV10 converged them, and any other method is a single point on those. This sort missed our check against the temperatures at which chlorosilanes begin to exchange Cl for F on fluoride powders, which tests only an order. Over 14 cases, the path's highest point over the free reagent in r²SCAN+rVV10 put 16 of 22 like pairs (73%) in the measured order, where the mark was 75% and chance gives 50%. No other reagent or sort of surface was tested. Si(CH₃)₄, which doesn't react, lay above SiCl₄ on 5 of the 5 fluorides that have both values, where the mark was 5 of 6. No single step's measured barrier was found. RPBE has no dispersion term, so can put a state that dispersion binds, as it does a large adsorbed molecule, far too high. The methods' agreement is therefore also counted without it. A search with twice the effort and another seed led DFT to a highest saddle or a product over 0.1 eV lower in 8 of 28 repeated cases (by up to 1.19 eV), and to another sort of outcome in 3. On bare oxides alone, it found a lower one in 4 of 7. "], "members": [{"member": "amorphous AlF₃", "note": "F* + Si(CH₃)₄ → CH₃* + SiF(CH₃)₃. Si goes to a terminal F of the same Al atom. Its own record lists a doubt.", "r²SCAN+rVV10": 1.95, "HSE06-D3(BJ)": 2.04, "rev-vdW-DF2": 1.86, "RPBE": 2.07, "ωB97M-V": 1.92}, {"member": "α-AlF₃(01-12) at its fivefold site", "note": "F* + Si(CH₃)₄ → CH₃* + SiF(CH₃)₃. Si goes to a terminal F that isn't bonded to that Al atom. In r²SCAN+rVV10 this path's own products lie 0.9 eV above the saddle.", "r²SCAN+rVV10": 2.14, "HSE06-D3(BJ)": 2.1, "rev-vdW-DF2": 1.88, "RPBE": 1.45, "ωB97M-V": 2.04}, {"member": "α-AlF₃(01-12) at its sixfold site", "note": "F* + Si(CH₃)₄ → CH₃* + SiF(CH₃)₃. Si goes to a bridging F of the same Al atom. In r²SCAN+rVV10 this path's own products lie 0.2 eV above the saddle. DFT also followed a path whose top lies 1.29 eV lower. In r²SCAN+rVV10 another proposed path, which wasn't followed, has a saddle 0.4 eV lower. Its path ends far above the lowest product."}, {"member": "α-AlF₃(01-12) with one added AlF₃ unit", "note": "F* + Si(CH₃)₄ → CH₃* + SiF(CH₃)₃. Si goes to a bridging F of the same Al atom. No path was converged up to one of its minima, so a higher saddle may lie there. Its path ends far above the lowest product."}, {"member": "α-AlF₃(11-20)", "note": "F* + Si(CH₃)₄ → CH₃* + SiF(CH₃)₃. Si goes to a terminal F of the same Al atom. In r²SCAN+rVV10 it is the leaving molecule's desorption (with any later settling of the surface), after the exchange, from the most strongly bound state that a separate search found, into which no path was calculated. Along the path alone it's 1.09 eV.", "r²SCAN+rVV10": 1.5, "HSE06-D3(BJ)": 1.43, "rev-vdW-DF2": 1.29, "RPBE": 1.64, "ωB97M-V": 1.48}], "agreement": {"margin": 0.03, "all methods but RPBE": {"on_each_member's_sign": {"agree": 3, "disagree": 0}, "on_each_pair's_order": {"agree": 2, "disagree": 0, "too_close_to_tell": 1}}, "all methods": {"on_each_member's_sign": {"agree": 3, "disagree": 0}, "on_each_pair's_order": {"agree": 1, "disagree": 2}}, "HSE06-D3(BJ) against r²SCAN+rVV10": {"on_each_member's_sign": {"agree": 3, "disagree": 0}, "on_each_pair's_order": {"agree": 3, "disagree": 0}, "mean_difference": -0.00667, "mean_absolute_difference_as_percent_of_the_mean_size": 3.6, "mean_absolute_difference_in_changes_between_members_as_percent_of_their_mean_size": 25.0}, "rev-vdW-DF2 against r²SCAN+rVV10": {"on_each_member's_sign": {"agree": 3, "disagree": 0}, "on_each_pair's_order": {"agree": 2, "disagree": 0, "too_close_to_tell": 1}, "mean_difference": -0.187, "mean_absolute_difference_as_percent_of_the_mean_size": 10.0, "mean_absolute_difference_in_changes_between_members_as_percent_of_their_mean_size": 26.6}, "ωB97M-V against r²SCAN+rVV10": {"on_each_member's_sign": {"agree": 3, "disagree": 0}, "on_each_pair's_order": {"agree": 3, "disagree": 0}, "mean_difference": -0.05, "mean_absolute_difference_as_percent_of_the_mean_size": 2.7, "mean_absolute_difference_in_changes_between_members_as_percent_of_their_mean_size": 12.5}, "RPBE against r²SCAN+rVV10": {"on_each_member's_sign": {"agree": 3, "disagree": 0}, "on_each_pair's_order": {"agree": 1, "disagree": 2}, "mean_difference": -0.143, "mean_absolute_difference_as_percent_of_the_mean_size": 17.0, "mean_absolute_difference_in_changes_between_members_as_percent_of_their_mean_size": 129.7}}}, {"quantity": "the saddle's energy from the gas, in eV", "methods_and_checks": ["A model of a step in thermal atomic layer etching. Materials and reagents are varied systematically, so this pair needn't be a known or workable etch. A star marks what is bound to the surface. Each gas is the one written molecule, though some would condense or form dimers, as those of Al and Ga do strongly. Plane-wave PAW DFT on slabs in the DFT code, with no zero-point terms. A learned potential proposed the structures, r²SCAN+rVV10 converged them, and any other method is a single point on those. This sort missed our check against the temperatures at which chlorosilanes begin to exchange Cl for F on fluoride powders, which tests only an order. Over 14 cases, the path's highest point over the free reagent in r²SCAN+rVV10 put 16 of 22 like pairs (73%) in the measured order, where the mark was 75% and chance gives 50%. No other reagent or sort of surface was tested. Si(CH₃)₄, which doesn't react, lay above SiCl₄ on 5 of the 5 fluorides that have both values, where the mark was 5 of 6. No single step's measured barrier was found. RPBE has no dispersion term, so can put a state that dispersion binds, as it does a large adsorbed molecule, far too high. The methods' agreement is therefore also counted without it. A search with twice the effort and another seed led DFT to a highest saddle or a product over 0.1 eV lower in 8 of 28 repeated cases (by up to 1.19 eV), and to another sort of outcome in 3. On bare oxides alone, it found a lower one in 4 of 7. "], "members": [{"member": "amorphous AlF₃", "note": "F* + Si(CH₃)₄ → CH₃* + SiF(CH₃)₃. Si goes to a terminal F of the same Al atom. Its own record lists a doubt.", "r²SCAN+rVV10": 1.25, "HSE06-D3(BJ)": 1.33, "rev-vdW-DF2": 1.3, "RPBE": 2.07, "ωB97M-V": 1.25}, {"member": "α-AlF₃(01-12) at its fivefold site", "note": "F* + Si(CH₃)₄ → CH₃* + SiF(CH₃)₃. Si goes to a terminal F that isn't bonded to that Al atom. In r²SCAN+rVV10 this path's own products lie 0.9 eV above the saddle.", "r²SCAN+rVV10": 0.33, "HSE06-D3(BJ)": 0.43, "rev-vdW-DF2": 0.44, "RPBE": 1.45, "ωB97M-V": 0.31}, {"member": "α-AlF₃(01-12) at its sixfold site", "note": "F* + Si(CH₃)₄ → CH₃* + SiF(CH₃)₃. Si goes to a bridging F of the same Al atom. In r²SCAN+rVV10 this path's own products lie 0.2 eV above the saddle. DFT also followed a path whose top lies 1.29 eV lower. In r²SCAN+rVV10 another proposed path, which wasn't followed, has a saddle 0.4 eV lower. Its path ends far above the lowest product."}, {"member": "α-AlF₃(01-12) with one added AlF₃ unit", "note": "F* + Si(CH₃)₄ → CH₃* + SiF(CH₃)₃. Si goes to a bridging F of the same Al atom. No path was converged up to one of its minima, so a higher saddle may lie there. Its own record lists a doubt.", "r²SCAN+rVV10": 0.65, "HSE06-D3(BJ)": 0.67, "rev-vdW-DF2": 0.6, "RPBE": 1.47, "ωB97M-V": 0.59}, {"member": "α-AlF₃(11-20)", "note": "F* + Si(CH₃)₄ → CH₃* + SiF(CH₃)₃. Si goes to a terminal F of the same Al atom.", "r²SCAN+rVV10": 0.4, "HSE06-D3(BJ)": 0.51, "rev-vdW-DF2": 0.56, "RPBE": 1.64, "ωB97M-V": 0.43}], "agreement": {"margin": 0.03, "all methods but RPBE": {"on_each_member's_sign": {"agree": 4, "disagree": 0}, "on_each_pair's_order": {"agree": 6, "disagree": 0}}, "all methods": {"on_each_member's_sign": {"agree": 4, "disagree": 0}, "on_each_pair's_order": {"agree": 4, "disagree": 1, "too_close_to_tell": 1}}, "HSE06-D3(BJ) against r²SCAN+rVV10": {"on_each_member's_sign": {"agree": 4, "disagree": 0}, "on_each_pair's_order": {"agree": 6, "disagree": 0}, "mean_difference": 0.0775, "mean_absolute_difference_as_percent_of_the_mean_size": 11.8, "mean_absolute_difference_in_changes_between_members_as_percent_of_their_mean_size": 9.6}, "rev-vdW-DF2 against r²SCAN+rVV10": {"on_each_member's_sign": {"agree": 4, "disagree": 0}, "on_each_pair's_order": {"agree": 6, "disagree": 0}, "mean_difference": 0.0675, "mean_absolute_difference_as_percent_of_the_mean_size": 14.1, "mean_absolute_difference_in_changes_between_members_as_percent_of_their_mean_size": 22.9}, "ωB97M-V against r²SCAN+rVV10": {"on_each_member's_sign": {"agree": 4, "disagree": 0}, "on_each_pair's_order": {"agree": 6, "disagree": 0}, "mean_difference": -0.0125, "mean_absolute_difference_as_percent_of_the_mean_size": 4.2, "mean_absolute_difference_in_changes_between_members_as_percent_of_their_mean_size": 9.6}, "RPBE against r²SCAN+rVV10": {"on_each_member's_sign": {"agree": 4, "disagree": 0}, "on_each_pair's_order": {"agree": 4, "disagree": 1, "too_close_to_tell": 1}, "mean_difference": 1.0, "mean_absolute_difference_as_percent_of_the_mean_size": 152.1, "mean_absolute_difference_in_changes_between_members_as_percent_of_their_mean_size": 51.8}}}, {"quantity": "the adsorption energy, in eV", "methods_and_checks": ["A model of a step in thermal atomic layer etching. Materials and reagents are varied systematically, so this pair needn't be a known or workable etch. A star marks what is bound to the surface. Each gas is the one written molecule, though some would condense or form dimers, as those of Al and Ga do strongly. Plane-wave PAW DFT on slabs in the DFT code, with no zero-point terms. A learned potential proposed the structures, r²SCAN+rVV10 converged them, and any other method is a single point on those. This sort missed our check against the temperatures at which chlorosilanes begin to exchange Cl for F on fluoride powders, which tests only an order. Over 14 cases, the path's highest point over the free reagent in r²SCAN+rVV10 put 16 of 22 like pairs (73%) in the measured order, where the mark was 75% and chance gives 50%. No other reagent or sort of surface was tested. Si(CH₃)₄, which doesn't react, lay above SiCl₄ on 5 of the 5 fluorides that have both values, where the mark was 5 of 6. No single step's measured barrier was found. RPBE has no dispersion term, so can put a state that dispersion binds, as it does a large adsorbed molecule, far too high. The methods' agreement is therefore also counted without it. A search with twice the effort and another seed led DFT to a highest saddle or a product over 0.1 eV lower in 8 of 28 repeated cases (by up to 1.19 eV), and to another sort of outcome in 3. On bare oxides alone, it found a lower one in 4 of 7. "], "members": [{"member": "amorphous AlF₃", "note": "F* + Si(CH₃)₄ → CH₃* + SiF(CH₃)₃. Its own record lists a doubt.", "r²SCAN+rVV10": -0.7, "HSE06-D3(BJ)": -0.71, "rev-vdW-DF2": -0.56, "RPBE": 0.0, "ωB97M-V": -0.68}, {"member": "α-AlF₃(01-12) at its fivefold site", "note": "F* + Si(CH₃)₄ → CH₃* + SiF(CH₃)₃.", "r²SCAN+rVV10": -0.94, "HSE06-D3(BJ)": -0.89, "rev-vdW-DF2": -0.74, "RPBE": 0.13, "ωB97M-V": -0.89}, {"member": "α-AlF₃(01-12) at its sixfold site", "note": "F* + Si(CH₃)₄ → CH₃* + SiF(CH₃)₃. Its own record lists a doubt.", "r²SCAN+rVV10": -0.93, "HSE06-D3(BJ)": -0.89, "rev-vdW-DF2": -0.74, "RPBE": 0.12, "ωB97M-V": -0.89}, {"member": "α-AlF₃(01-12) with one added AlF₃ unit", "note": "F* + Si(CH₃)₄ → CH₃* + SiF(CH₃)₃. Its own record lists a doubt.", "r²SCAN+rVV10": -0.92, "HSE06-D3(BJ)": -0.88, "rev-vdW-DF2": -0.72, "RPBE": 0.17, "ωB97M-V": -0.88}, {"member": "α-AlF₃(11-20)", "note": "F* + Si(CH₃)₄ → CH₃* + SiF(CH₃)₃.", "r²SCAN+rVV10": -0.68, "HSE06-D3(BJ)": -0.66, "rev-vdW-DF2": -0.51, "RPBE": 0.17, "ωB97M-V": -0.65}], "agreement": {"margin": 0.03, "all methods but RPBE": {"on_each_member's_sign": {"agree": 5, "disagree": 0}, "on_each_pair's_order": {"agree": 6, "disagree": 0, "too_close_to_tell": 4}}, "all methods": {"on_each_member's_sign": {"agree": 0, "disagree": 4, "too_close_to_tell": 1}, "on_each_pair's_order": {"agree": 2, "disagree": 3, "too_close_to_tell": 5}}, "HSE06-D3(BJ) against r²SCAN+rVV10": {"on_each_member's_sign": {"agree": 5, "disagree": 0}, "on_each_pair's_order": {"agree": 6, "disagree": 0, "too_close_to_tell": 4}, "mean_difference": 0.028, "mean_absolute_difference_as_percent_of_the_mean_size": 3.8, "mean_absolute_difference_in_changes_between_members_as_percent_of_their_mean_size": 18.7}, "rev-vdW-DF2 against r²SCAN+rVV10": {"on_each_member's_sign": {"agree": 5, "disagree": 0}, "on_each_pair's_order": {"agree": 6, "disagree": 0, "too_close_to_tell": 4}, "mean_difference": 0.18, "mean_absolute_difference_as_percent_of_the_mean_size": 21.6, "mean_absolute_difference_in_changes_between_members_as_percent_of_their_mean_size": 20.0}, "ωB97M-V against r²SCAN+rVV10": {"on_each_member's_sign": {"agree": 5, "disagree": 0}, "on_each_pair's_order": {"agree": 6, "disagree": 0, "too_close_to_tell": 4}, "mean_difference": 0.036, "mean_absolute_difference_as_percent_of_the_mean_size": 4.3, "mean_absolute_difference_in_changes_between_members_as_percent_of_their_mean_size": 9.3}, "RPBE against r²SCAN+rVV10": {"on_each_member's_sign": {"agree": 0, "disagree": 4, "too_close_to_tell": 1}, "on_each_pair's_order": {"agree": 2, "disagree": 3, "too_close_to_tell": 5}, "mean_difference": 0.952, "mean_absolute_difference_as_percent_of_the_mean_size": 114.1, "mean_absolute_difference_in_changes_between_members_as_percent_of_their_mean_size": 133.3}}}, {"quantity": "the reaction energy, in eV", "methods_and_checks": ["A model of a step in thermal atomic layer etching. Materials and reagents are varied systematically, so this pair needn't be a known or workable etch. A star marks what is bound to the surface. Each gas is the one written molecule, though some would condense or form dimers, as those of Al and Ga do strongly. Plane-wave PAW DFT on slabs in the DFT code, with no zero-point terms. A learned potential proposed the structures, r²SCAN+rVV10 converged them, and any other method is a single point on those. This sort missed our check against the temperatures at which chlorosilanes begin to exchange Cl for F on fluoride powders, which tests only an order. Over 14 cases, the path's highest point over the free reagent in r²SCAN+rVV10 put 16 of 22 like pairs (73%) in the measured order, where the mark was 75% and chance gives 50%. No other reagent or sort of surface was tested. Si(CH₃)₄, which doesn't react, lay above SiCl₄ on 5 of the 5 fluorides that have both values, where the mark was 5 of 6. No single step's measured barrier was found. RPBE has no dispersion term, so can put a state that dispersion binds, as it does a large adsorbed molecule, far too high. The methods' agreement is therefore also counted without it. A search with twice the effort and another seed led DFT to a highest saddle or a product over 0.1 eV lower in 8 of 28 repeated cases (by up to 1.19 eV), and to another sort of outcome in 3. On bare oxides alone, it found a lower one in 4 of 7. "], "members": [{"member": "amorphous AlF₃", "note": "F* + Si(CH₃)₄ → CH₃* + SiF(CH₃)₃. Its own record lists a doubt.", "r²SCAN+rVV10": 0.25, "HSE06-D3(BJ)": 0.24, "rev-vdW-DF2": 0.22, "RPBE": 0.23, "ωB97M-V": 0.21}, {"member": "α-AlF₃(01-12) at its fivefold site", "note": "F* + Si(CH₃)₄ → CH₃* + SiF(CH₃)₃.", "r²SCAN+rVV10": 1.2, "HSE06-D3(BJ)": 1.21, "rev-vdW-DF2": 1.14, "RPBE": 1.25, "ωB97M-V": 1.15}, {"member": "α-AlF₃(01-12) at its sixfold site", "note": "F* + Si(CH₃)₄ → CH₃* + SiF(CH₃)₃. The surface after is in the lowest form that was found with the ligand on that atom, and not the path's own. Its own record lists a doubt.", "r²SCAN+rVV10": 0.47, "rev-vdW-DF2": 0.42, "RPBE": 0.48, "HSE06-D3(BJ)": 0.44, "ωB97M-V": 0.42}, {"member": "α-AlF₃(01-12) with one added AlF₃ unit", "note": "F* + Si(CH₃)₄ → CH₃* + SiF(CH₃)₃. The surface after is in the lowest form that was found with the ligand on that atom, and not the path's own. Its own record lists a doubt.", "r²SCAN+rVV10": 0.17, "rev-vdW-DF2": 0.14, "RPBE": 0.13, "HSE06-D3(BJ)": 0.16, "ωB97M-V": 0.13}, {"member": "α-AlF₃(11-20)", "note": "F* + Si(CH₃)₄ → CH₃* + SiF(CH₃)₃.", "r²SCAN+rVV10": 0.18, "HSE06-D3(BJ)": 0.16, "rev-vdW-DF2": 0.16, "RPBE": 0.26, "ωB97M-V": 0.14}], "agreement": {"margin": 0.03, "all methods but RPBE": {"on_each_member's_sign": {"agree": 5, "disagree": 0}, "on_each_pair's_order": {"agree": 9, "disagree": 0, "too_close_to_tell": 1}}, "all methods": {"on_each_member's_sign": {"agree": 5, "disagree": 0}, "on_each_pair's_order": {"agree": 8, "disagree": 0, "too_close_to_tell": 2}}, "HSE06-D3(BJ) against r²SCAN+rVV10": {"on_each_member's_sign": {"agree": 5, "disagree": 0}, "on_each_pair's_order": {"agree": 9, "disagree": 0, "too_close_to_tell": 1}, "mean_difference": -0.012, "mean_absolute_difference_as_percent_of_the_mean_size": 3.5, "mean_absolute_difference_in_changes_between_members_as_percent_of_their_mean_size": 3.8}, "rev-vdW-DF2 against r²SCAN+rVV10": {"on_each_member's_sign": {"agree": 5, "disagree": 0}, "on_each_pair's_order": {"agree": 9, "disagree": 0, "too_close_to_tell": 1}, "mean_difference": -0.038, "mean_absolute_difference_as_percent_of_the_mean_size": 8.4, "mean_absolute_difference_in_changes_between_members_as_percent_of_their_mean_size": 4.3}, "ωB97M-V against r²SCAN+rVV10": {"on_each_member's_sign": {"agree": 5, "disagree": 0}, "on_each_pair's_order": {"agree": 9, "disagree": 0, "too_close_to_tell": 1}, "mean_difference": -0.044, "mean_absolute_difference_as_percent_of_the_mean_size": 9.7, "mean_absolute_difference_in_changes_between_members_as_percent_of_their_mean_size": 1.3}, "RPBE against r²SCAN+rVV10": {"on_each_member's_sign": {"agree": 5, "disagree": 0}, "on_each_pair's_order": {"agree": 8, "disagree": 0, "too_close_to_tell": 2}, "mean_difference": 0.016, "mean_absolute_difference_as_percent_of_the_mean_size": 8.8, "mean_absolute_difference_in_changes_between_members_as_percent_of_their_mean_size": 13.2}}}]}